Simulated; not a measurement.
{"formula": "ScCo2Ga", "space_group": "Fm-3m", "property": "plasma frequency and Fermi velocity", "method": {"name": "r²SCAN", "program": "The DFT code and BoltzTraP2 26.3.1", "known_error": "In our tests on 28 metals, its plasma frequencies missed the measured ones by 13% in the median and were mostly too high, most of all in the magnets Fe and FeSn, at 1.7 and 2.6 times the measured."}, "notes": ["BoltzTraP2 interpolated the bands from 432 irreducible k-points. The sums over the Fermi surface are at 300 K, without spin–orbit coupling, averaged over magnetic domains. The plasma frequency is Drude's, unscreened. All electrons are taken to have one mean free path λ, which isn't calculated. Correlations that make electrons heavier are left out.", "These are the figures of the magnetic order that is given, and can change much with that order.", "The remaining notes are on the crystal's structure and ground state.", "r²SCAN puts the magnetic metals Cr, Fe and Co too low in energy beside many of their compounds, so one that has been made can seem unstable, most of all where that element is among its competing phases.", "r²SCAN can give a metal moments that are too large, or that the real one lacks, and can choose the wrong order."], "caution": "The crystal's structure or ground state is in some doubt; see the notes after the results.", "values": {"plasma_frequency_eV": 3.51, "rms_fermi_velocity_1e5_m_per_s": 3.91, "resistivity_times_mean_free_path_1e-16_ohm_m2": 17.3}, "structure": {"cell": {"a": 5.967}, "sites": [["Sc", "4a", 0, 0, 0], ["Co", "8c", 0.25, 0.25, 0.25], ["Ga", "4b", 0.5, 0.5, 0.5]], "relaxed_in": "r²SCAN", "starting_structure": "a calculated one from the Open Quantum Materials Database"}, "ground_state": {"method": "r²SCAN", "program": "dft", "energy_above_hull_meV_per_atom": 39, "magnetic_order": "antiferromagnetic"}, "notes_on_the_results": {"notes": ["On their own k-mesh, these sums have 0.41 states per eV and atom at the Fermi level.", "The remaining notes are on the crystal's structure and ground state.", "In its magnetic order, a distortion strains the crystal by up to 1.5%, which is averaged out in the structure that is given."]}, "run_times": {"this_property": ["r²SCAN single point with band energies, 5 runs (8 atoms, 2,048 k-points, spin-polarised): from 18 s (bands at 432 k-points) to 48 s (bands at 189 k-points) on 16 vCPUs, summing to 2.7 min.", "BoltzTraP2, band interpolation and Boltzmann transport, 3 runs (8 atoms, 16 bands): from 7 s (84 irreducible k-points) to 9 s (432 irreducible k-points) on 4 vCPUs (AMD EPYC), summing to 24 s.", "Together these used 45 vCPU-minutes."]}}